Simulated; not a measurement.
{"formula": "ZrBi2", "space_group": "I4/mcm", "property": "plasma frequency and Fermi velocity", "method": {"name": "r²SCAN+rVV10", "program": "The DFT code and BoltzTraP2 26.3.1", "known_error": "In our tests on 28 metals, its plasma frequencies missed the measured ones by 13% in the median and were mostly too high, most of all in the magnets Fe and FeSn, at 1.7 and 2.6 times the measured."}, "notes": ["BoltzTraP2 interpolated the bands from 2176 irreducible k-points. The sums over the Fermi surface are at 300 K, without spin–orbit coupling. The plasma frequency is Drude's, unscreened. All electrons are taken to have one mean free path λ, which isn't calculated. Correlations that make electrons heavier are left out."], "caution": "The crystal's structure or ground state is in some doubt; see the notes after the results.", "values": {"plasma_frequency_eV": 1.95, "rms_fermi_velocity_1e5_m_per_s": 4.43, "resistivity_times_mean_free_path_1e-16_ohm_m2": 59.8, "lowest_plasma_frequency_eV": 1.73, "highest_plasma_frequency_eV": 2.33, "resistivity_times_mean_free_path_along_best_axis_1e-16_ohm_m2": 42.6, "resistivity_times_mean_free_path_along_worst_axis_1e-16_ohm_m2": 75.1}, "structure": {"cell": {"a": 7.096, "c": 6.27}, "sites": [["Zr", "4a", 0, 0, 0.25], ["Bi", "8h", 0.1518, 0.6518, 0]], "relaxed_in": "r²SCAN+rVV10", "starting_structure": "a calculated one from the Alexandria database"}, "ground_state": {"method": "r²SCAN+rVV10", "program": "dft", "energy_above_hull_meV_per_atom": 6, "magnetic_order": "none"}, "notes_on_the_results": {"notes": ["The plasma frequency is 1.73 eV in the ab plane and 2.33 along c, with a root mean square of 1.95. On their own k-mesh, these sums have 0.20 states per eV and atom at the Fermi level.", "The resistivity times λ is 75.1 × 10⁻¹⁶ Ω m² in the ab plane and 42.6 along c, with a harmonic mean of 59.8.", "The remaining notes are on the crystal's structure and ground state.", "The crystal lies 6 meV per atom above another structure of this formula, one from the Materials Project in space group Pnnm.", "Spin–orbit coupling takes the ground state's density of states at the Fermi level from 0.21 to 0.34 per eV per atom."]}, "run_times": {"this_property": ["r²SCAN+rVV10 single point with band energies (6 atoms, 7×7×7 k-mesh, bands at 59 k-points): 13 s on 4 vCPUs (AMD EPYC).", "r²SCAN+rVV10 single point with band energies, 8 runs (6 atoms, 7×7×7 k-mesh): from 8 s (bands at 126 k-points) to 29 s (bands at 2,176 k-points) on 16 vCPUs (AMD EPYC), summing to 1.7 min.", "BoltzTraP2, band interpolation and Boltzmann transport, 5 runs (6 atoms, 5 bands): from 5 s (59 irreducible k-points) to 46 s (2,176 irreducible k-points) on 4 vCPUs (AMD EPYC), summing to 73 s.", "Together these used 33 vCPU-minutes."]}}